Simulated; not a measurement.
{"formula": "CaFeGe", "space_group": "P4/nmm", "property": "plasma frequency and Fermi velocity", "method": {"name": "r²SCAN", "program": "The DFT code and BoltzTraP2 26.3.1", "known_error": "In our tests on 28 metals, its plasma frequencies missed the measured ones by 13% in the median and were mostly too high, most of all in the magnets Fe and FeSn, at 1.7 and 2.6 times the measured."}, "notes": ["These are the figures of the magnetic order that is given, and can change much with that order.", "The remaining notes are on the crystal's structure and ground state.", "r²SCAN puts the magnetic metals Cr, Fe and Co too low in energy beside many of their compounds, so one that has been made can seem unstable, most of all where that element is among its competing phases.", "r²SCAN can give a metal moments that are too large, or that the real one lacks, and can choose the wrong order."], "caution": "Some of these results are doubtful; see the notes after them.", "structure": {"origin_choice": 2, "cell": {"a": 4.167, "c": 6.937}, "sites": [["Ca", "2c", 0.25, 0.25, 0.3274], ["Fe", "2a", 0.75, 0.25, 0], ["Ge", "2c", 0.25, 0.25, 0.7945]], "relaxed_in": "r²SCAN", "starting_structure": "a calculated one from the Alexandria database"}, "values": {"plasma_frequency_eV": null, "rms_fermi_velocity_1e5_m_per_s": null, "resistivity_times_mean_free_path_1e-16_ohm_m2": null}, "ground_state": {"method": "r²SCAN", "program": "dft", "energy_above_hull_meV_per_atom": 99, "magnetic_order": "antiferromagnetic"}, "notes_on_the_results": {"notes": ["BoltzTraP2 interpolated the bands from 1024 irreducible k-points. The sums over the Fermi surface are at 300 K, without spin–orbit coupling, averaged over magnetic domains. The plasma frequency is Drude's, unscreened. All electrons are taken to have one mean free path λ, which isn't calculated. Correlations that make electrons heavier are left out. The figures below failed a check, so they are only a guide, and aren't given as values.", "The plasma frequency is 0.28 eV in the ab plane and 0.11 along c, with a root mean square of 0.24. The root-mean-square velocity is 2.01 × 10⁵ m/s. On their own k-mesh, these sums have 0.011 states per eV and atom at the Fermi level.", "The resistivity times λ is 1400 × 10⁻¹⁶ Ω m² in the ab plane and 5700 along c, with a harmonic mean of 1900. A product of over 999 isn't given as a value, since it is only rough, and the k-mesh's noise can make it far too low.", "With under 0.02 states per eV and atom at the Fermi level the sums are unsure, since the k-meshes may miss or misjudge such small pockets of carriers. The valence and conduction bands overlap by next to nothing, if at all, so the number of carriers depends strongly on the temperature.", "A plasma frequency under 0.2 eV may be mostly the k-mesh's noise.", "The remaining notes are on the crystal's structure and ground state.", "In its magnetic order, a distortion strains the crystal by up to 1.4%, which is averaged out in the structure that is given."]}, "run_times": {"this_property": ["r²SCAN single point with band energies, 8 runs (12 atoms, 400 k-points, spin-polarised): from 20 s (bands at 65 k-points) to 48 s (bands at 408 k-points) on 16 vCPUs (AMD EPYC), summing to 4.6 min.", "BoltzTraP2, band interpolation and Boltzmann transport, 4 runs (12 atoms, 10 bands): from 3 s (65 irreducible k-points) to 7 s (1,024 irreducible k-points) on 4 vCPUs (Intel Xeon), summing to 16 s.", "Together these used 75 vCPU-minutes."]}}